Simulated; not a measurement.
{"formula": "RbH5P2O8", "space_group": "C2/c", "property": "effective masses", "method": {"name": "r²SCAN without spin–orbit coupling or phonons, as the bare bands' conductivity masses, averaged over each edge's carriers at 300 K", "program": "The DFT code and BoltzTraP2 26.3.1", "known_error": "We have no test on bands as narrow as its holes', whose masses depend strongly on the functional, and whose real carriers often hop as small polarons, while in our tests the electrons' masses of 12 semiconductors were 8% off HSE06's."}, "notes": ["A carrier's mass is the harmonic mean over directions.", "The distance to the next band is the least at one k-point, among the states within 0.1 eV of the edge.", "Values are capped at 50 mₑ. A heavier mass is only rough, and the interpolation's noise can make it far too light.", "Coordinates of k are in the reciprocal axes of the conventional cell.", "The remaining notes are on the crystal's structure and ground state.", "The gap in r²SCAN is typically 20 to 30% too narrow, by our tests."], "caution": "Some of these results are doubtful; see the notes after them.", "structure": {"cell": {"a": 10.263, "b": 7.778, "c": 9.578, "beta": 102.03}, "sites": [["Rb", "4a", 0, 0, 0], ["H", "4e", 0, 0.304, 0.25], ["H", "8f", 0.1574, 0.4599, 0.4804], ["H", "8f", 0.181, 0.2619, 0.8209], ["P", "8f", 0.1822, 0.4469, 0.1981], ["O", "8f", 0.0819, 0.2994, 0.1777], ["O", "8f", 0.1497, 0.4153, 0.5766], ["O", "8f", 0.179, 0.1311, 0.8136], ["O", "8f", 0.1897, 0.4573, 0.8368]], "relaxed_in": "r²SCAN", "starting_structure": "a calculated one from the Materials Project"}, "values": {"electron_mass_mₑ": 0.52, "electron_masses_by_direction_mₑ": {"at 6° from [101]": 0.55, "across that direction": 0.51}, "electron_density_of_states_mass_mₑ": 0.52, "effective_density_of_conduction_states_at_300_K_per_cm3": 9.3e+18, "conduction_bottom_at": "Γ", "distance_to_the_next_conduction_band_eV": 1.63, "hole_mass_mₑ": 25, "hole_masses_by_direction_mₑ": {"at 17° from the normal to the bc plane": 18, "at 17° from c": 22, "along b": "over 50"}, "hole_density_of_states_mass_mₑ": 25, "effective_density_of_valence_states_at_300_K_per_cm3": 3.2e+21, "valence_top_at": "near k = (0.92, 0, −0.28)", "distance_to_the_next_valence_band_eV": 0.0}, "ground_state": {"method": "r²SCAN", "program": "dft", "energy_above_hull_meV_per_atom": 0, "magnetic_order": "none"}, "notes_on_the_results": {"notes": ["Holes, whose edge lies at a point near k = (0.92, 0, −0.28): 17.6 mₑ at 17° from the normal to the bc plane, 21.6 at 17° from c and 55 along b, with a harmonic mean of 24.8. Their density-of-states mass, with all bands and valleys, is 25.4 mₑ. At the edge's own wavevector, the next band lies 0.03 eV lower. Among the states within 0.1 eV of the edge, that vertical distance falls to zero.", "HSE06 puts the valence top at Γ, so the holes' masses may differ from these."]}, "run_times": {"this_property": ["r²SCAN single point with band energies, 5 runs (32 atoms, 30 k-points): from 14 s (bands at 57 k-points) to 35 s (bands at 303 k-points) on 16 vCPUs (AMD EPYC), summing to 1.9 min.", "r²SCAN single point with band energies (32 atoms, 30 k-points, bands at 1 k-point): 10 s on 4 vCPUs (AMD EPYC).", "BoltzTraP2, band interpolation and Boltzmann transport (32 atoms, 10 bands, 441 irreducible k-points): 6 s on 4 vCPUs (Intel Xeon).", "Together these used 32 vCPU-minutes."]}}